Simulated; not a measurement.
{"material": "amorphous Ga₀.₅Si₀.₅O₁.₅N₀.₁₇ on 4H-SiC", "family": "amorphous insulators on GaN and silicon carbide", "design": {"channel": "4H-SiC", "host": "Si", "guest": "Ga", "share": 0.5, "nitrogen": 0.1}, "what": "one periodic stack of amorphous Ga₀.₅Si₀.₅O₁.₅N₀.₁₇ and 4H-SiC(0001), with two interfaces", "formula": "Ga21C120H24N7O75Si141", "method": "Quenched from the melt with the learned potential PET-MAD, and partly relaxed in r²SCAN with the channel's inner planes held. The barriers use this stack's line-up, HSE06 edges for the channel, and dielectric-dependent PBE0 edges for the vibrating glass. The channel is two mirrored halves, whose backs are capped with hydrogen and face each other across a gap.", "check_against_measurements": {"summary": "Barriers for holes were compared with 18 photoemission values from three groups, mostly of simple oxides on GaN. A change of insulator within one group's values was 0.63 eV off, against 1.03 eV for predicting no change, but among the metal oxides alone it was hardly better than predicting no change. Barriers for electrons failed the same check (1.6 eV off, no better than no change), and oxynitrides, the interface's own dipole and the other properties are unchecked.", "properties": {"barrier for holes": {"bar": "missed, with an error in a change of 0.63 eV, where 0.5 was allowed and predicting no change gives 1.03", "least_change_taken_as_resolved": "0.65 eV"}}, "failed": {"barrier for electrons": "an error in a change of 1.63 eV, against a bar of 0.50 and 1.60 for predicting no change"}}, "known_limit": "Against 12 measured cases on GaN and SiC, ten of this method's conduction edges were within about 0.8 eV, as often high as low. MgO's was about 3 eV too low, and that of an oxide of Al and Ti 1.5 eV too high. So a change in the barrier for electrons between insulators was no better than predicting none.", "caveats": ["By our own rule, a cell is partly crystallised if its cations' strongest Bragg peak is over half a perfect crystal's. Glassy ones have 0.15 to 0.4 of it, and some lie between.", "The hybrid's gaps of these glasses can miss those of real films by about 2 eV either way. Silica's is 9.9 eV against a measured 8.9 (Afanas'ev and Stesmans, 2000), and MgO's barriers on GaN are 2.3 eV for holes and 0.1 for electrons, against a measured 1.2 and 2.8 (Supardan and colleagues, 2019)."], "against_photoemission": "This very pair wasn't compared. In the check's SiO₂ on 4H-SiC, the insulator's conduction edge over the channel's valence edge is 0.13 eV above one group's measured value, and the barrier for holes is 0.88 eV above one group's measured value. Nitrogen moves the valence edge, and this design may miss by another amount.", "quench_ps": 13.8, "partly_crystallised": false, "strongest_bragg_peak_of_the_cations": 0.236, "barriers_ev": {"electrons": 0.815, "holes": 2.41}, "r2scan_gap_at_one_k_point_ev": 2.36, "largest_force_left_ev_angstrom": 0.168, "structure_from_learned_potential": {"lattice_angstrom": [[9.228, 5.328, 0.0], [-9.228, 5.328, 0.0], [0.0, 0.0, 46.953]], "sites_fractional": [["Si", 0.0015, 0.502, 0.5836], ["Si", 0.1714, 0.8345, 0.5833], ["Si", 0.0029, 0.0005, 0.5816], ["Si", 0.164, 0.3337, 0.5834], ["Si", 0.3388, 0.6705, 0.5852], ["Si", 0.3344, 0.1696, 0.5847], ["Si", 0.5001, 0.5023, 0.5841], ["Si", 0.6744, 0.8351, 0.5828], ["Si", 0.5014, 0.0035, 0.5836], ["Si", 0.6729, 0.3408, 0.5849], ["Si", 0.8377, 0.6653, 0.5812], ["Si", 0.8317, 0.1659, 0.5855], ["C", 0.171, 0.6672, 0.5708], ["C", 0.3351, 0.0036, 0.5703], ["C", 0.1685, 0.1685, 0.57], ["C", 0.3345, 0.5026, 0.5708], ["C", 0.506, 0.8364, 0.5709], ["C", 0.5031, 0.3367, 0.5716], ["C", 0.668, 0.6662, 0.57], ["C", 0.8355, 0.0026, 0.57], ["C", 0.6678, 0.1705, 0.5717], ["C", 0.8361, 0.5002, 0.5689], ["C", 0.0045, 0.8337, 0.5693], ["C", 0.9974, 0.3328, 0.571], ["Si", 0.1675, 0.6664, 0.5303], ["Si", 0.3335, 0.0009, 0.5301], ["Si", 0.1672, 0.167, 0.53], ["Si", 0.3335, 0.5008, 0.5304], ["Si", 0.5011, 0.8337, 0.5303], ["Si", 0.5006, 0.334, 0.5306], ["Si", 0.6661, 0.6661, 0.5297], ["Si", 0.8333, 0.0008, 0.5299], ["Si", 0.6669, 0.1676, 0.5307], ["Si", 0.8336, 0.4996, 0.5295], ["Si", 0.0013, 0.8333, 0.5295], ["Si", 0.9991, 0.333, 0.5305], ["C", 0.1667, 0.5, 0.5167], ["C", 0.3333, 0.8333, 0.5167], ["C", 0.1667, 1.0, 0.5167], ["C", 0.3333, 0.3333, 0.5167], ["C", 0.5, 0.6667, 0.5167], ["C", 0.5, 0.1667, 0.5167], ["C", 0.6667, 0.5, 0.5167], ["C", 0.8333, 0.8333, 0.5167], ["C", 0.6667, 1.0, 0.5167], ["C", 0.8333, 0.3333, 0.5167], ["C", 0.0, 0.6667, 0.5167], ["C", 0.0, 0.1667, 0.5167], ["Si", 0.1667, 0.5, 0.4764], ["Si", 0.3333, 0.8333, 0.4764], ["Si", 0.1667, 1.0, 0.4764], ["Si", 0.3333, 0.3333, 0.4764], ["Si", 0.5, 0.6667, 0.4764], ["Si", 0.5, 0.1667, 0.4764], ["Si", 0.6667, 0.5, 0.4764], ["Si", 0.8333, 0.8333, 0.4764], ["Si", 0.6667, 1.0, 0.4764], ["Si", 0.8333, 0.3333, 0.4764], ["Si", 0.0, 0.6667, 0.4764], ["Si", 0.0, 0.1667, 0.4764], ["C", 0.1667, 0.6667, 0.463], ["C", 0.3333, 0.0, 0.463], ["C", 0.1667, 0.1667, 0.463], ["C", 0.3333, 0.5, 0.463], ["C", 0.5, 0.8333, 0.463], ["C", 0.5, 0.3333, 0.463], ["C", 0.6667, 0.6667, 0.463], ["C", 0.8333, 0.0, 0.463], ["C", 0.6667, 0.1667, 0.463], ["C", 0.8333, 0.5, 0.463], ["C", 0.0, 0.8333, 0.463], ["C", 0.0, 0.3333, 0.463], ["Si", 0.1667, 0.6667, 0.4228], ["Si", 0.3333, 0.0, 0.4228], ["Si", 0.1667, 0.1667, 0.4228], ["Si", 0.3333, 0.5, 0.4228], ["Si", 0.5, 0.8333, 0.4228], ["Si", 0.5, 0.3333, 0.4228], ["Si", 0.6667, 0.6667, 0.4228], ["Si", 0.8333, 0.0, 0.4228], ["Si", 0.6667, 0.1667, 0.4228], ["Si", 0.8333, 0.5, 0.4228], ["Si", 0.0, 0.8333, 0.4228], ["Si", 0.0, 0.3333, 0.4228], ["C", 1.0, 0.5, 0.4095], ["C", 0.1667, 0.8333, 0.4095], ["C", 0.0, 0.0, 0.4095], ["C", 0.1667, 0.3333, 0.4095], ["C", 0.3333, 0.6667, 0.4095], ["C", 0.3333, 0.1667, 0.4095], ["C", 0.5, 0.5, 0.4095], ["C", 0.6667, 0.8333, 0.4095], ["C", 0.5, 1.0, 0.4095], ["C", 0.6667, 0.3333, 0.4095], ["C", 0.8333, 0.6667, 0.4095], ["C", 0.8333, 0.1667, 0.4095], ["Si", 1.0, 0.5, 0.3692], ["Si", 0.1667, 0.8333, 0.3692], ["Si", 0.0, 0.0, 0.3692], ["Si", 0.1667, 0.3333, 0.3692], ["Si", 0.3333, 0.6667, 0.3692], ["Si", 0.3333, 0.1667, 0.3692], ["Si", 0.5, 0.5, 0.3692], ["Si", 0.6667, 0.8333, 0.3692], ["Si", 0.5, 1.0, 0.3692], ["Si", 0.6667, 0.3333, 0.3692], ["Si", 0.8333, 0.6667, 0.3692], ["Si", 0.8333, 0.1667, 0.3692], ["C", 0.1667, 0.6667, 0.3557], ["C", 0.3333, 0.0, 0.3557], ["C", 0.1667, 0.1667, 0.3557], ["C", 0.3333, 0.5, 0.3557], ["C", 0.5, 0.8333, 0.3557], ["C", 0.5, 0.3333, 0.3557], ["C", 0.6667, 0.6667, 0.3557], ["C", 0.8333, 0.0, 0.3557], ["C", 0.6667, 0.1667, 0.3557], ["C", 0.8333, 0.5, 0.3557], ["C", 0.0, 0.8333, 0.3557], ["C", 0.0, 0.3333, 0.3557], ["H", 0.1667, 0.6667, 0.3329], ["H", 0.3333, 0.0, 0.3329], ["H", 0.1667, 0.1667, 0.3329], ["H", 0.3333, 0.5, 0.3329], ["H", 0.5, 0.8333, 0.3329], ["H", 0.5, 0.3333, 0.3329], ["H", 0.6667, 0.6667, 0.3329], ["H", 0.8333, 0.0, 0.3329], ["H", 0.6667, 0.1667, 0.3329], ["H", 0.8333, 0.5, 0.3329], ["H", 0.0, 0.8333, 0.3329], ["H", 0.0, 0.3333, 0.3329], ["Si", 0.9956, 0.4963, 0.9992], ["Si", 0.1689, 0.8462, 0.9978], ["Si", 0.9955, 0.0044, 0.0004], ["Si", 0.1636, 0.3346, 0.0009], ["Si", 0.3282, 0.6735, 0.9962], ["Si", 0.3359, 0.1736, 0.0009], ["Si", 0.5003, 0.5024, 0.0002], ["Si", 0.6647, 0.8371, 0.0011], ["Si", 0.5022, 0.0038, 0.9998], ["Si", 0.663, 0.3355, 0.0008], ["Si", 0.8374, 0.6709, 0.9995], ["Si", 0.8284, 0.1657, 0.0017], ["C", 0.1621, 0.6708, 0.0107], ["C", 0.3361, 0.0053, 0.0127], ["C", 0.1657, 0.1688, 0.0131], ["C", 0.3319, 0.5059, 0.0113], ["C", 0.495, 0.8333, 0.0129], ["C", 0.4995, 0.3378, 0.0151], ["C", 0.6676, 0.6699, 0.0125], ["C", 0.831, 0.0016, 0.0149], ["C", 0.6649, 0.1699, 0.0141], ["C", 0.8328, 0.5012, 0.0126], ["C", 0.0015, 0.8398, 0.0129], ["C", 0.9973, 0.3332, 0.014], ["Si", 0.166, 0.6678, 0.0525], ["Si", 0.334, 0.0007, 0.0534], ["Si", 0.1664, 0.1669, 0.0537], ["Si", 0.3333, 0.5019, 0.0529], ["Si", 0.4983, 0.8326, 0.0533], ["Si", 0.5, 0.334, 0.0544], ["Si", 0.667, 0.6672, 0.0533], ["Si", 0.833, 0.0001, 0.0544], ["Si", 0.666, 0.1671, 0.054], ["Si", 0.8335, 0.5002, 0.0534], ["Si", 0.0006, 0.8345, 0.0533], ["Si", 0.9994, 0.3333, 0.054], ["C", 0.1667, 0.5, 0.0669], ["C", 0.3333, 0.8333, 0.0669], ["C", 0.1667, 1.0, 0.0669], ["C", 0.3333, 0.3333, 0.0669], ["C", 0.5, 0.6667, 0.0669], ["C", 0.5, 0.1667, 0.0669], ["C", 0.6667, 0.5, 0.0669], ["C", 0.8333, 0.8333, 0.0669], ["C", 0.6667, 1.0, 0.0669], ["C", 0.8333, 0.3333, 0.0669], ["C", 0.0, 0.6667, 0.0669], ["C", 0.0, 0.1667, 0.0669], ["Si", 0.1667, 0.5, 0.1072], ["Si", 0.3333, 0.8333, 0.1072], ["Si", 0.1667, 1.0, 0.1072], ["Si", 0.3333, 0.3333, 0.1072], ["Si", 0.5, 0.6667, 0.1072], ["Si", 0.5, 0.1667, 0.1072], ["Si", 0.6667, 0.5, 0.1072], ["Si", 0.8333, 0.8333, 0.1072], ["Si", 0.6667, 1.0, 0.1072], ["Si", 0.8333, 0.3333, 0.1072], ["Si", 0.0, 0.6667, 0.1072], ["Si", 0.0, 0.1667, 0.1072], ["C", 0.1667, 0.6667, 0.1207], ["C", 0.3333, 0.0, 0.1207], ["C", 0.1667, 0.1667, 0.1207], ["C", 0.3333, 0.5, 0.1207], ["C", 0.5, 0.8333, 0.1207], ["C", 0.5, 0.3333, 0.1207], ["C", 0.6667, 0.6667, 0.1207], ["C", 0.8333, 0.0, 0.1207], ["C", 0.6667, 0.1667, 0.1207], ["C", 0.8333, 0.5, 0.1207], ["C", 0.0, 0.8333, 0.1207], ["C", 0.0, 0.3333, 0.1207], ["Si", 0.1667, 0.6667, 0.1609], ["Si", 0.3333, 0.0, 0.1609], ["Si", 0.1667, 0.1667, 0.1609], ["Si", 0.3333, 0.5, 0.1609], ["Si", 0.5, 0.8333, 0.1609], ["Si", 0.5, 0.3333, 0.1609], ["Si", 0.6667, 0.6667, 0.1609], ["Si", 0.8333, 0.0, 0.1609], ["Si", 0.6667, 0.1667, 0.1609], ["Si", 0.8333, 0.5, 0.1609], ["Si", 0.0, 0.8333, 0.1609], ["Si", 0.0, 0.3333, 0.1609], ["C", 1.0, 0.5, 0.1742], ["C", 0.1667, 0.8333, 0.1742], ["C", 0.0, 0.0, 0.1742], ["C", 0.1667, 0.3333, 0.1742], ["C", 0.3333, 0.6667, 0.1742], ["C", 0.3333, 0.1667, 0.1742], ["C", 0.5, 0.5, 0.1742], ["C", 0.6667, 0.8333, 0.1742], ["C", 0.5, 1.0, 0.1742], ["C", 0.6667, 0.3333, 0.1742], ["C", 0.8333, 0.6667, 0.1742], ["C", 0.8333, 0.1667, 0.1742], ["Si", 1.0, 0.5, 0.2145], ["Si", 0.1667, 0.8333, 0.2145], ["Si", 0.0, 0.0, 0.2145], ["Si", 0.1667, 0.3333, 0.2145], ["Si", 0.3333, 0.6667, 0.2145], ["Si", 0.3333, 0.1667, 0.2145], ["Si", 0.5, 0.5, 0.2145], ["Si", 0.6667, 0.8333, 0.2145], ["Si", 0.5, 1.0, 0.2145], ["Si", 0.6667, 0.3333, 0.2145], ["Si", 0.8333, 0.6667, 0.2145], ["Si", 0.8333, 0.1667, 0.2145], ["C", 0.1667, 0.6667, 0.2279], ["C", 0.3333, 0.0, 0.2279], ["C", 0.1667, 0.1667, 0.2279], ["C", 0.3333, 0.5, 0.2279], ["C", 0.5, 0.8333, 0.2279], ["C", 0.5, 0.3333, 0.2279], ["C", 0.6667, 0.6667, 0.2279], ["C", 0.8333, 0.0, 0.2279], ["C", 0.6667, 0.1667, 0.2279], ["C", 0.8333, 0.5, 0.2279], ["C", 0.0, 0.8333, 0.2279], ["C", 0.0, 0.3333, 0.2279], ["H", 0.1667, 0.6667, 0.2507], ["H", 0.3333, 0.0, 0.2507], ["H", 0.1667, 0.1667, 0.2507], ["H", 0.3333, 0.5, 0.2507], ["H", 0.5, 0.8333, 0.2507], ["H", 0.5, 0.3333, 0.2507], ["H", 0.6667, 0.6667, 0.2507], ["H", 0.8333, 0.0, 0.2507], ["H", 0.6667, 0.1667, 0.2507], ["H", 0.8333, 0.5, 0.2507], ["H", 0.0, 0.8333, 0.2507], ["H", 0.0, 0.3333, 0.2507], ["O", 0.3847, 0.4981, 0.7805], ["O", 0.6152, 0.9769, 0.6745], ["O", 0.5181, 0.4298, 0.7016], ["Ga", 0.9126, 0.7319, 0.7341], ["O", 0.8373, 0.6683, 0.7693], ["Si", 0.1503, 0.9219, 0.7778], ["O", 0.494, 0.3284, 0.919], ["O", 0.7022, 0.3739, 0.6197], ["O", 0.1942, 0.8335, 0.6181], ["O", 0.3987, 0.2534, 0.8673], ["Ga", 0.9203, 0.2145, 0.7105], ["N", 0.1353, 0.6767, 0.8473], ["O", 0.979, 0.0076, 0.9653], ["O", 0.4999, 0.3306, 0.8148], ["O", 0.8304, 0.2887, 0.6791], ["Ga", 0.5507, 0.274, 0.7118], ["O", 0.0241, 0.8866, 0.8002], ["O", 0.1612, 0.3314, 0.6176], ["O", 0.314, 0.6852, 0.9612], ["O", 0.679, 0.9889, 0.9186], ["O", 0.8107, 0.8989, 0.7733], ["O", 0.5329, 0.9233, 0.7749], ["N", 0.8443, 0.6663, 0.618], ["Ga", 0.8706, 0.0828, 0.7661], ["O", 0.8091, 0.1482, 0.9668], ["O", 0.0403, 0.9211, 0.9221], ["O", 0.3136, 0.0521, 0.9129], ["Si", 0.3529, 0.2126, 0.9004], ["Ga", 0.5086, 0.6783, 0.6389], ["Si", 0.0255, 0.4912, 0.8534], ["Ga", 0.1641, 0.1075, 0.7384], ["Si", 0.8604, 0.8235, 0.6303], ["O", 0.3343, 0.1833, 0.6193], ["Si", 0.3617, 0.5512, 0.7492], ["O", 0.6504, 0.7721, 0.8666], ["Ga", 0.86, 0.7994, 0.9392], ["O", 0.4097, 0.7027, 0.8188], ["O", 0.162, 0.4785, 0.8041], ["Si", 0.8864, 0.4503, 0.6955], ["Si", 0.67, 0.0047, 0.9518], ["O", 0.1078, 0.3986, 0.8599], ["O", 0.9489, 0.2105, 0.7947], ["O", 0.9346, 0.4267, 0.7699], ["O", 0.6368, 0.1905, 0.7923], ["Si", 0.5659, 0.0207, 0.8032], ["Si", 0.4766, 0.3871, 0.8446], ["Ga", 0.6023, 0.6267, 0.7083], ["Ga", 0.0726, 0.1232, 0.9343], ["Ga", 0.7757, 0.8871, 0.6847], ["O", 0.9836, 0.6232, 0.7173], ["Si", 0.1866, 0.9066, 0.9288], ["O", 0.9418, 0.4946, 0.8817], ["O", 0.9838, 0.9732, 0.6159], ["O", 0.7888, 0.772, 0.7144], ["Ga", 0.4643, 0.2104, 0.7868], ["O", 0.4251, 0.9368, 0.7196], ["O", 0.6251, 0.5124, 0.8589], ["Ga", 0.279, 0.7903, 0.8231], ["O", 0.3398, 0.8717, 0.6662], ["O", 0.5188, 0.6639, 0.737], ["O", 0.1698, 0.4991, 0.9222], ["Ga", 0.1329, 0.3412, 0.893], ["O", 0.8828, 0.8359, 0.6631], ["O", 0.818, 0.1509, 0.6197], ["Ga", 0.7367, 0.2885, 0.7568], ["N", 0.2061, 0.2296, 0.9067], ["O", 0.5263, 0.0051, 0.965], ["O", 0.6697, 0.8618, 0.9666], ["Ga", 0.377, 0.833, 0.7522], ["Ga", 0.6178, 0.8079, 0.8282], ["Si", 0.8487, 0.5189, 0.6328], ["O", 0.6971, 0.8182, 0.6191], ["O", 0.3688, 0.4523, 0.8368], ["Si", 0.337, 0.3483, 0.7013], ["O", 0.8568, 0.6756, 0.9655], ["Si", 0.4725, 0.9831, 0.6873], ["O", 0.1425, 0.3256, 0.9658], ["O", 0.8667, 0.533, 0.6671], ["O", 0.2945, 0.1844, 0.7101], ["Si", 0.7436, 0.6855, 0.8561], ["O", 0.2646, 0.1004, 0.7742], ["N", 0.3596, 0.6998, 0.6224], ["O", 0.6399, 0.3321, 0.9661], ["O", 0.2906, 0.3725, 0.6708], ["O", 0.9163, 0.4047, 0.8265], ["N", 0.2641, 0.6343, 0.7491], ["Si", 0.8467, 0.7916, 0.7916], ["O", 0.0865, 0.9064, 0.7442], ["Si", 0.5016, 0.3393, 0.9527], ["O", 0.9897, 0.4631, 0.9643], ["Si", 0.3291, 0.5263, 0.811], ["O", 0.9799, 0.2443, 0.9229], ["Ga", 0.7707, 0.1328, 0.6565], ["O", 0.2274, 0.8262, 0.7809], ["O", 0.5478, 0.2669, 0.7511], ["Si", 0.2741, 0.6806, 0.9261], ["O", 0.8958, 0.7386, 0.8713], ["O", 0.4845, 0.5054, 0.6202], ["O", 0.5113, 0.1503, 0.6833], ["O", 0.0172, 0.1451, 0.737], ["O", 0.8894, 0.0838, 0.6815], ["Ga", 0.3088, 0.3248, 0.6349], ["Ga", 0.6072, 0.8023, 0.904], ["O", 0.6699, 0.9945, 0.8238], ["Si", 0.0529, 0.3806, 0.9452], ["O", 0.7827, 0.1549, 0.7406], ["Ga", 0.0732, 0.5494, 0.7418], ["O", 0.4829, 0.9909, 0.6184], ["O", 0.5895, 0.7115, 0.6744], ["O", 0.984, 0.509, 0.6184], ["O", 0.7515, 0.3913, 0.7189], ["O", 0.4149, 0.9854, 0.8195], ["O", 0.2866, 0.4096, 0.7277], ["O", 0.0168, 0.4194, 0.711], ["N", 0.7415, 0.7331, 0.8207], ["O", 0.5034, 0.4835, 0.9655], ["Ga", 0.0405, 0.6961, 0.8811], ["O", 0.7021, 0.7201, 0.9194], ["Si", 0.9881, 0.3736, 0.7995], ["Si", 0.3407, 0.8473, 0.6326], ["O", 0.3518, 0.1997, 0.9662], ["O", 0.1901, 0.8889, 0.9638], ["O", 0.4131, 0.7265, 0.9071], ["N", 0.1692, 0.7538, 0.9151]]}, "structure_after_r2scan": {"lattice_angstrom": [[9.228, 5.328, 0.0], [-9.228, 5.328, 0.0], [0.0, 0.0, 46.953]], "sites_fractional": [["Si", 0.9996, 0.4995, 0.5842], ["Si", 0.1713, 0.832, 0.5836], ["Si", 0.0013, 0.997, 0.582], ["Si", 0.1638, 0.3311, 0.5837], ["Si", 0.3373, 0.6664, 0.5846], ["Si", 0.3337, 0.1655, 0.5843], ["Si", 0.4984, 0.4978, 0.5838], ["Si", 0.6723, 0.832, 0.5825], ["Si", 0.501, 0.0003, 0.5837], ["Si", 0.6718, 0.3382, 0.5851], ["Si", 0.8364, 0.6627, 0.5817], ["Si", 0.8317, 0.1619, 0.5858], ["C", 0.169, 0.6642, 0.5709], ["C", 0.3349, 0.0005, 0.5702], ["C", 0.167, 0.1653, 0.5702], ["C", 0.3335, 0.4992, 0.5705], ["C", 0.5048, 0.8339, 0.5706], ["C", 0.5023, 0.3334, 0.5714], ["C", 0.6668, 0.6633, 0.5701], ["C", 0.8347, 0.9995, 0.57], ["C", 0.6678, 0.168, 0.5721], ["C", 0.8352, 0.4982, 0.5691], ["C", 0.0041, 0.8313, 0.5696], ["C", 0.9972, 0.331, 0.5716], ["Si", 0.167, 0.6658, 0.5304], ["Si", 0.3334, 0.0003, 0.5302], ["Si", 0.1667, 0.1662, 0.5301], ["Si", 0.3332, 0.5002, 0.5303], ["Si", 0.5011, 0.8334, 0.5302], ["Si", 0.5006, 0.3334, 0.5306], ["Si", 0.666, 0.6655, 0.5298], ["Si", 0.8332, 0.0002, 0.5299], ["Si", 0.6668, 0.1672, 0.5309], ["Si", 0.8335, 0.4994, 0.5296], ["Si", 0.0014, 0.8329, 0.5297], ["Si", 0.999, 0.3327, 0.5307], ["C", 0.1667, 0.5, 0.5167], ["C", 0.3333, 0.8333, 0.5167], ["C", 0.1667, 1.0, 0.5167], ["C", 0.3333, 0.3333, 0.5167], ["C", 0.5, 0.6667, 0.5167], ["C", 0.5, 0.1667, 0.5167], ["C", 0.6667, 0.5, 0.5167], ["C", 0.8333, 0.8333, 0.5167], ["C", 0.6667, 1.0, 0.5167], ["C", 0.8333, 0.3333, 0.5167], ["C", 0.0, 0.6667, 0.5167], ["C", 0.0, 0.1667, 0.5167], ["Si", 0.1667, 0.5, 0.4764], ["Si", 0.3333, 0.8333, 0.4764], ["Si", 0.1667, 1.0, 0.4764], ["Si", 0.3333, 0.3333, 0.4764], ["Si", 0.5, 0.6667, 0.4764], ["Si", 0.5, 0.1667, 0.4764], ["Si", 0.6667, 0.5, 0.4764], ["Si", 0.8333, 0.8333, 0.4764], ["Si", 0.6667, 1.0, 0.4764], ["Si", 0.8333, 0.3333, 0.4764], ["Si", 0.0, 0.6667, 0.4764], ["Si", 0.0, 0.1667, 0.4764], ["C", 0.1667, 0.6667, 0.463], ["C", 0.3333, 0.0, 0.463], ["C", 0.1667, 0.1667, 0.463], ["C", 0.3333, 0.5, 0.463], ["C", 0.5, 0.8333, 0.463], ["C", 0.5, 0.3333, 0.463], ["C", 0.6667, 0.6667, 0.463], ["C", 0.8333, 0.0, 0.463], ["C", 0.6667, 0.1667, 0.463], ["C", 0.8333, 0.5, 0.463], ["C", 0.0, 0.8333, 0.463], ["C", 0.0, 0.3333, 0.463], ["Si", 0.1667, 0.6667, 0.4228], ["Si", 0.3333, 0.0, 0.4228], ["Si", 0.1667, 0.1667, 0.4228], ["Si", 0.3333, 0.5, 0.4228], ["Si", 0.5, 0.8333, 0.4228], ["Si", 0.5, 0.3333, 0.4228], ["Si", 0.6667, 0.6667, 0.4228], ["Si", 0.8333, 0.0, 0.4228], ["Si", 0.6667, 0.1667, 0.4228], ["Si", 0.8333, 0.5, 0.4228], ["Si", 0.0, 0.8333, 0.4228], ["Si", 0.0, 0.3333, 0.4228], ["C", 1.0, 0.5, 0.4095], ["C", 0.1667, 0.8333, 0.4095], ["C", 0.0, 0.0, 0.4095], ["C", 0.1667, 0.3333, 0.4095], ["C", 0.3333, 0.6667, 0.4095], ["C", 0.3333, 0.1667, 0.4095], ["C", 0.5, 0.5, 0.4095], ["C", 0.6667, 0.8333, 0.4095], ["C", 0.5, 1.0, 0.4095], ["C", 0.6667, 0.3333, 0.4095], ["C", 0.8333, 0.6667, 0.4095], ["C", 0.8333, 0.1667, 0.4095], ["Si", 1.0, 0.5, 0.3692], ["Si", 0.1667, 0.8333, 0.3692], ["Si", 0.0, 0.0, 0.3692], ["Si", 0.1667, 0.3333, 0.3692], ["Si", 0.3333, 0.6667, 0.3692], ["Si", 0.3333, 0.1667, 0.3692], ["Si", 0.5, 0.5, 0.3692], ["Si", 0.6667, 0.8333, 0.3692], ["Si", 0.5, 1.0, 0.3692], ["Si", 0.6667, 0.3333, 0.3692], ["Si", 0.8333, 0.6667, 0.3692], ["Si", 0.8333, 0.1667, 0.3692], ["C", 0.1667, 0.6667, 0.3557], ["C", 0.3333, 0.0, 0.3557], ["C", 0.1667, 0.1667, 0.3557], ["C", 0.3333, 0.5, 0.3557], ["C", 0.5, 0.8333, 0.3557], ["C", 0.5, 0.3333, 0.3557], ["C", 0.6667, 0.6667, 0.3557], ["C", 0.8333, 0.0, 0.3557], ["C", 0.6667, 0.1667, 0.3557], ["C", 0.8333, 0.5, 0.3557], ["C", 0.0, 0.8333, 0.3557], ["C", 0.0, 0.3333, 0.3557], ["H", 0.1667, 0.6667, 0.3329], ["H", 0.3333, 0.0, 0.3329], ["H", 0.1667, 0.1667, 0.3329], ["H", 0.3333, 0.5, 0.3329], ["H", 0.5, 0.8333, 0.3329], ["H", 0.5, 0.3333, 0.3329], ["H", 0.6667, 0.6667, 0.3329], ["H", 0.8333, 0.0, 0.3329], ["H", 0.6667, 0.1667, 0.3329], ["H", 0.8333, 0.5, 0.3329], ["H", 0.0, 0.8333, 0.3329], ["H", 0.0, 0.3333, 0.3329], ["Si", 0.9951, 0.4942, 0.9991], ["Si", 0.1675, 0.8428, 0.9982], ["Si", 0.9945, 0.0015, 0.0005], ["Si", 0.1627, 0.3323, 0.001], ["Si", 0.3279, 0.6709, 0.9967], ["Si", 0.3349, 0.1711, 0.0009], ["Si", 0.4995, 0.5002, 1.0], ["Si", 0.6642, 0.8351, 0.0013], ["Si", 0.5016, 0.0017, 0.9998], ["Si", 0.6624, 0.3335, 0.0009], ["Si", 0.8366, 0.6682, 0.9998], ["Si", 0.8275, 0.1639, 0.0015], ["C", 0.1615, 0.6685, 0.0108], ["C", 0.3353, 0.0031, 0.0127], ["C", 0.1649, 0.1667, 0.0131], ["C", 0.3313, 0.5036, 0.0113], ["C", 0.4946, 0.8315, 0.0131], ["C", 0.4987, 0.3358, 0.0151], ["C", 0.6667, 0.6679, 0.0125], ["C", 0.8306, 0.0001, 0.0148], ["C", 0.6643, 0.1684, 0.0141], ["C", 0.8324, 0.499, 0.0127], ["C", 0.0006, 0.8375, 0.0131], ["C", 0.9967, 0.3314, 0.014], ["Si", 0.1657, 0.6672, 0.0525], ["Si", 0.334, 0.0004, 0.0533], ["Si", 0.1662, 0.1663, 0.0536], ["Si", 0.3333, 0.5014, 0.0528], ["Si", 0.4981, 0.8323, 0.0533], ["Si", 0.4999, 0.3336, 0.0542], ["Si", 0.6667, 0.6667, 0.0533], ["Si", 0.833, 0.9999, 0.0542], ["Si", 0.6659, 0.1669, 0.0539], ["Si", 0.8334, 0.4996, 0.0533], ["Si", 0.0004, 0.8341, 0.0533], ["Si", 0.999, 0.3327, 0.0539], ["C", 0.1667, 0.5, 0.0669], ["C", 0.3333, 0.8333, 0.0669], ["C", 0.1667, 1.0, 0.0669], ["C", 0.3333, 0.3333, 0.0669], ["C", 0.5, 0.6667, 0.0669], ["C", 0.5, 0.1667, 0.0669], ["C", 0.6667, 0.5, 0.0669], ["C", 0.8333, 0.8333, 0.0669], ["C", 0.6667, 1.0, 0.0669], ["C", 0.8333, 0.3333, 0.0669], ["C", 0.0, 0.6667, 0.0669], ["C", 0.0, 0.1667, 0.0669], ["Si", 0.1667, 0.5, 0.1072], ["Si", 0.3333, 0.8333, 0.1072], ["Si", 0.1667, 1.0, 0.1072], ["Si", 0.3333, 0.3333, 0.1072], ["Si", 0.5, 0.6667, 0.1072], ["Si", 0.5, 0.1667, 0.1072], ["Si", 0.6667, 0.5, 0.1072], ["Si", 0.8333, 0.8333, 0.1072], ["Si", 0.6667, 1.0, 0.1072], ["Si", 0.8333, 0.3333, 0.1072], ["Si", 0.0, 0.6667, 0.1072], ["Si", 0.0, 0.1667, 0.1072], ["C", 0.1667, 0.6667, 0.1207], ["C", 0.3333, 0.0, 0.1207], ["C", 0.1667, 0.1667, 0.1207], ["C", 0.3333, 0.5, 0.1207], ["C", 0.5, 0.8333, 0.1207], ["C", 0.5, 0.3333, 0.1207], ["C", 0.6667, 0.6667, 0.1207], ["C", 0.8333, 0.0, 0.1207], ["C", 0.6667, 0.1667, 0.1207], ["C", 0.8333, 0.5, 0.1207], ["C", 0.0, 0.8333, 0.1207], ["C", 0.0, 0.3333, 0.1207], ["Si", 0.1667, 0.6667, 0.1609], ["Si", 0.3333, 0.0, 0.1609], ["Si", 0.1667, 0.1667, 0.1609], ["Si", 0.3333, 0.5, 0.1609], ["Si", 0.5, 0.8333, 0.1609], ["Si", 0.5, 0.3333, 0.1609], ["Si", 0.6667, 0.6667, 0.1609], ["Si", 0.8333, 0.0, 0.1609], ["Si", 0.6667, 0.1667, 0.1609], ["Si", 0.8333, 0.5, 0.1609], ["Si", 0.0, 0.8333, 0.1609], ["Si", 0.0, 0.3333, 0.1609], ["C", 1.0, 0.5, 0.1742], ["C", 0.1667, 0.8333, 0.1742], ["C", 0.0, 0.0, 0.1742], ["C", 0.1667, 0.3333, 0.1742], ["C", 0.3333, 0.6667, 0.1742], ["C", 0.3333, 0.1667, 0.1742], ["C", 0.5, 0.5, 0.1742], ["C", 0.6667, 0.8333, 0.1742], ["C", 0.5, 1.0, 0.1742], ["C", 0.6667, 0.3333, 0.1742], ["C", 0.8333, 0.6667, 0.1742], ["C", 0.8333, 0.1667, 0.1742], ["Si", 1.0, 0.5, 0.2145], ["Si", 0.1667, 0.8333, 0.2145], ["Si", 0.0, 0.0, 0.2145], ["Si", 0.1667, 0.3333, 0.2145], ["Si", 0.3333, 0.6667, 0.2145], ["Si", 0.3333, 0.1667, 0.2145], ["Si", 0.5, 0.5, 0.2145], ["Si", 0.6667, 0.8333, 0.2145], ["Si", 0.5, 1.0, 0.2145], ["Si", 0.6667, 0.3333, 0.2145], ["Si", 0.8333, 0.6667, 0.2145], ["Si", 0.8333, 0.1667, 0.2145], ["C", 0.1667, 0.6667, 0.2279], ["C", 0.3333, 0.0, 0.2279], ["C", 0.1667, 0.1667, 0.2279], ["C", 0.3333, 0.5, 0.2279], ["C", 0.5, 0.8333, 0.2279], ["C", 0.5, 0.3333, 0.2279], ["C", 0.6667, 0.6667, 0.2279], ["C", 0.8333, 0.0, 0.2279], ["C", 0.6667, 0.1667, 0.2279], ["C", 0.8333, 0.5, 0.2279], ["C", 0.0, 0.8333, 0.2279], ["C", 0.0, 0.3333, 0.2279], ["H", 0.1667, 0.6667, 0.2507], ["H", 0.3333, 0.0, 0.2507], ["H", 0.1667, 0.1667, 0.2507], ["H", 0.3333, 0.5, 0.2507], ["H", 0.5, 0.8333, 0.2507], ["H", 0.5, 0.3333, 0.2507], ["H", 0.6667, 0.6667, 0.2507], ["H", 0.8333, 0.0, 0.2507], ["H", 0.6667, 0.1667, 0.2507], ["H", 0.8333, 0.5, 0.2507], ["H", 0.0, 0.8333, 0.2507], ["H", 0.0, 0.3333, 0.2507], ["O", 0.3779, 0.473, 0.7802], ["O", 0.6287, 0.9628, 0.6751], ["O", 0.514, 0.4056, 0.7031], ["Ga", 0.9005, 0.7102, 0.7341], ["O", 0.8246, 0.641, 0.7691], ["Si", 0.1421, 0.8888, 0.7787], ["O", 0.4941, 0.3212, 0.919], ["O", 0.6986, 0.3716, 0.6199], ["O", 0.1961, 0.8301, 0.6185], ["O", 0.3938, 0.2315, 0.8675], ["Ga", 0.938, 0.1977, 0.7153], ["N", 0.137, 0.6672, 0.8478], ["O", 0.9775, 0.001, 0.9653], ["O", 0.5009, 0.304, 0.8153], ["O", 0.8178, 0.2892, 0.6739], ["Ga", 0.5403, 0.2438, 0.714], ["O", 0.0158, 0.8485, 0.8013], ["O", 0.1644, 0.3295, 0.618], ["O", 0.3141, 0.6807, 0.9617], ["O", 0.6759, 0.98, 0.9185], ["O", 0.8095, 0.8757, 0.7752], ["O", 0.5343, 0.8984, 0.7756], ["N", 0.8417, 0.6632, 0.6188], ["Ga", 0.8711, 0.0602, 0.7691], ["O", 0.8075, 0.1447, 0.9666], ["O", 0.0395, 0.9134, 0.922], ["O", 0.3131, 0.0434, 0.9138], ["Si", 0.3523, 0.2025, 0.9009], ["Ga", 0.5038, 0.6678, 0.6383], ["Si", 0.0295, 0.4817, 0.8539], ["Ga", 0.1689, 0.0828, 0.7412], ["Si", 0.854, 0.8194, 0.6307], ["O", 0.3338, 0.1746, 0.6189], ["Si", 0.3525, 0.5235, 0.7488], ["O", 0.6418, 0.7454, 0.8675], ["Ga", 0.8613, 0.7966, 0.9403], ["O", 0.403, 0.679, 0.8186], ["O", 0.1581, 0.455, 0.8042], ["Si", 0.8722, 0.4289, 0.6948], ["Si", 0.6688, 0.0002, 0.9517], ["O", 0.1155, 0.3926, 0.8601], ["O", 0.9407, 0.1876, 0.7977], ["O", 0.9309, 0.4015, 0.7704], ["O", 0.6494, 0.1691, 0.7937], ["Si", 0.5707, 0.999, 0.8035], ["Si", 0.4757, 0.3635, 0.8446], ["Ga", 0.595, 0.6054, 0.7072], ["Ga", 0.073, 0.117, 0.9344], ["Ga", 0.7574, 0.8781, 0.6857], ["O", 0.9705, 0.598, 0.7181], ["Si", 0.1846, 0.8983, 0.9293], ["O", 0.9465, 0.4832, 0.8823], ["O", 0.9798, 0.9674, 0.6163], ["O", 0.7792, 0.7552, 0.7143], ["Ga", 0.459, 0.1671, 0.7902], ["O", 0.4363, 0.9064, 0.7197], ["O", 0.6216, 0.4873, 0.86], ["Ga", 0.276, 0.772, 0.8219], ["O", 0.3479, 0.8541, 0.6664], ["O", 0.5087, 0.6373, 0.7365], ["O", 0.1696, 0.4924, 0.9226], ["Ga", 0.1352, 0.3353, 0.8936], ["O", 0.8681, 0.8357, 0.6636], ["O", 0.8192, 0.1391, 0.6199], ["Ga", 0.7329, 0.261, 0.7573], ["N", 0.2083, 0.2241, 0.9073], ["O", 0.5257, 0.0013, 0.9649], ["O", 0.6694, 0.8587, 0.9667], ["Ga", 0.3818, 0.8036, 0.7521], ["Ga", 0.6088, 0.7775, 0.8291], ["Si", 0.8438, 0.5145, 0.6338], ["O", 0.6919, 0.8122, 0.619], ["O", 0.3707, 0.4312, 0.836], ["Si", 0.3337, 0.3208, 0.7021], ["O", 0.8568, 0.6706, 0.9659], ["Si", 0.4792, 0.9613, 0.6877], ["O", 0.1403, 0.3204, 0.966], ["O", 0.8583, 0.5304, 0.6684], ["O", 0.2971, 0.1597, 0.7124], ["Si", 0.7374, 0.661, 0.8574], ["O", 0.2572, 0.0676, 0.7765], ["N", 0.3571, 0.6916, 0.6217], ["O", 0.6397, 0.3298, 0.9662], ["O", 0.2829, 0.3376, 0.6716], ["O", 0.9182, 0.3943, 0.8273], ["N", 0.2554, 0.6075, 0.7486], ["Si", 0.8386, 0.7613, 0.7926], ["O", 0.0806, 0.878, 0.7452], ["Si", 0.5014, 0.3358, 0.9528], ["O", 0.9886, 0.4582, 0.9642], ["Si", 0.3249, 0.5024, 0.8108], ["O", 0.9801, 0.2378, 0.9228], ["Ga", 0.7891, 0.1308, 0.6573], ["O", 0.2228, 0.796, 0.7817], ["O", 0.5357, 0.2201, 0.753], ["Si", 0.274, 0.6733, 0.9269], ["O", 0.8912, 0.7192, 0.8723], ["O", 0.482, 0.4968, 0.6201], ["O", 0.51, 0.1247, 0.685], ["O", 0.0255, 0.1258, 0.7412], ["O", 0.8961, 0.0809, 0.6844], ["Ga", 0.3083, 0.3145, 0.6347], ["Ga", 0.606, 0.7923, 0.9045], ["O", 0.6597, 0.9642, 0.8262], ["Si", 0.0504, 0.3739, 0.9453], ["O", 0.787, 0.1305, 0.7424], ["Ga", 0.064, 0.5261, 0.7414], ["O", 0.4822, 0.9838, 0.6186], ["O", 0.5737, 0.6892, 0.6745], ["O", 0.9798, 0.5059, 0.619], ["O", 0.7418, 0.3603, 0.72], ["O", 0.4155, 0.9757, 0.8166], ["O", 0.2764, 0.3811, 0.7276], ["O", 0.0029, 0.3933, 0.7106], ["N", 0.7342, 0.7052, 0.8218], ["O", 0.5023, 0.4798, 0.9653], ["Ga", 0.0405, 0.6845, 0.882], ["O", 0.704, 0.7147, 0.9202], ["Si", 0.9835, 0.3532, 0.8005], ["Si", 0.3414, 0.8388, 0.6324], ["O", 0.3516, 0.1967, 0.9662], ["O", 0.1874, 0.8832, 0.9642], ["O", 0.4119, 0.7149, 0.9077], ["N", 0.1688, 0.7457, 0.9157]]}, "definitions": "The barrier for holes is the channel's valence edge less the insulator's, and that for electrons is the insulator's conduction edge less the channel's. By our own rule, the glass's valence edge passes over one filled level for every 20 anions, which in oxides usually puts it 0.2 to 0.7 eV under the highest, and with nitrogen can put it further. Its conduction edge passes over up to as many empty levels that are spread over fewer than ten atoms.", "run_times": ["r²SCAN and HSE06 on the channel's crystal (8 atoms): 8 s on 16 vCPUs (Intel Xeon).", "melt, quench and vibrations of the glass with PET-MAD, 6 runs (123 atoms): 1,172 to 3,433 s each on 4 vCPUs (AMD EPYC, Intel Xeon).", "r²SCAN relaxation of the glass in the DFT code, 6 runs (123 atoms): 211 to 495 s each on 16 vCPUs (AMD EPYC, Intel Xeon).", "levels of the glass in the DFT code, once with HSE06 and twice with dielectric-dependent PBE0, 6 runs (123 atoms): 395 to 811 s each on 16 vCPUs (AMD EPYC, Intel Xeon).", "melt and quench of the insulator on the channel with PET-MAD, 10 runs (292 atoms): 1,325 to 2,921 s each on 16 vCPUs (AMD EPYC).", "r²SCAN relaxation of the stack in the DFT code, 10 runs (388 atoms): 218 to 631 s each on 16 vCPUs (Intel Xeon)."]}